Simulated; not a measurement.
{"formula": "Hf6PtZn5", "space_group": "Immm", "property": "relaxed structure and formation energy", "method": {"name": "r²SCAN", "program": "dft", "known_error": "On alloys and other crystals with few anions or none in our tests, it missed measured formation enthalpies by 0.05 eV per atom and volumes by 1.5% on average. Its competing phases and elements may have used any of our builds. Put on one zero, their energies agreed within 0.13 meV per atom in nine of ten, but about one magnetic run in fifty ended in another state."}, "notes": ["A learned potential took the relaxation's first steps, and DFT finished it. No distortion of lower symmetry was looked for, except any that an order of spins or orbitals brings, so the crystal may be unstable against one.", "The values with spin–orbit coupling rest on a further run, with no atom moved. All the others leave it out.", "The hull is built from a list of measured and predicted phases of these elements, in the same method. Most of those were relaxed by a learned potential and then loosely by DFT, which in a few left the potential's cell as it was.", "In our tests the cohesive energies of 22 transition metals missed by 0.4 eV per atom on average, and a compound carries its elements' errors in proportion.", "The states at the Fermi level are averaged over about 0.1 eV.", "A label such as Hf1 counts that element's sites, in the structure's order.", "The formation energy is relative to hcp Hf, fcc Pt and hcp Zn.", "Our list of phases has no other structure of this formula, so none was compared."], "structure": {"cell": {"a": 4.677, "b": 6.466, "c": 14.103}, "sites": [["Hf", "4g", 0, 0.2512, 0], ["Hf", "8l", 0, 0.2495, 0.3332], ["Pt", "2b", 0, 0.5, 0.5], ["Zn", "2c", 0.5, 0.5, 0], ["Zn", "4i", 0, 0, 0.1698], ["Zn", "4j", 0.5, 0, 0.3326]], "relaxed_in": "r²SCAN", "before_relaxation": {"source": "a calculated one from the Alexandria database", "space_group": "Immm", "cell": {"a": 4.703, "b": 6.528, "c": 14.162}, "sites": [["Hf", "4g", 0, 0.2506, 0], ["Hf", "8l", 0, 0.2498, 0.3334], ["Pt", "2b", 0, 0.5, 0.5], ["Zn", "2c", 0.5, 0.5, 0], ["Zn", "4i", 0, 0, 0.1698], ["Zn", "4j", 0.5, 0, 0.3327]]}}, "values": {"formation_energy_eV_per_atom": -0.337, "energy_above_hull_meV_per_atom": 71, "cohesive_energy_eV_per_atom": 4.6, "band_gap_eV": 0.0, "states_at_fermi_level_per_eV_per_atom": 0.67, "unenhanced_sommerfeld_coefficient_mJ_per_K2_per_mol_of_atoms": 1.59, "density_g_per_cm3": 12.4, "volume_Å3_per_atom": 17.77, "magnetic_order": "none", "formation_energy_with_spin_orbit_eV_per_atom": -0.34, "band_gap_with_spin_orbit_eV": 0.0, "states_at_fermi_level_with_spin_orbit_per_eV_per_atom": 0.65, "dimensions_of_bonding": 3, "is_polar": false, "nearest_neighbours_Å": {"Hf–Zn": 2.81, "Hf–Pt": 2.85}, "neighbours": {"Hf1": "6 Zn (2 at 2.84, 2 at 2.86 and 2 at 2.89 Å), 2 Pt at 2.85 Å and 6 Hf (1 at 3.22, 1 at 3.25 and 4 at 3.32 Å)", "Hf2": "7 Zn (1 at 2.81, 5 at 2.84 and 1 at 2.85 Å), 1 Pt at 2.86 Å and 6 Hf at 3.23 to 3.32 Å", "Pt": "8 Hf (4 at 2.85 and 4 at 2.86 Å) and 6 Zn (2 at 3.23 and 4 at 3.35 Å)", "Zn1": "8 Hf (4 at 2.84 and 4 at 2.85 Å), 2 Pt at 3.23 Å and 4 Zn at 3.32 Å", "Zn2": "8 Hf (2 at 2.81, 4 at 2.84 and 2 at 2.89 Å), 4 Zn (2 at 3.23 and 2 at 3.28 Å) and 2 Pt at 3.35 Å", "Zn3": "8 Hf (6 at 2.84 and 2 at 2.86 Å) and 6 Zn (2 at 3.23, 2 at 3.28 and 2 at 3.32 Å)"}, "lowest_mixture_of_other_formulas": [{"formula": "Hf6Zn7", "space_group": "R-3m", "share_of_atoms": 0.677, "formation_energy_eV_per_atom": -0.256, "structure_is_from": "OQMD"}, {"formula": "HfPt", "space_group": "Cmcm", "share_of_atoms": 0.167, "formation_energy_eV_per_atom": -1.221, "structure_is_from": "the Materials Project"}, {"formula": "Hf2Zn", "space_group": "I4/mmm", "share_of_atoms": 0.156, "formation_energy_eV_per_atom": -0.202, "structure_is_from": "the Materials Project"}], "energy_above_that_mixture_meV_per_atom": 71}, "notes_on_the_results": {"notes": ["No lower state came from starting with parallel spins."]}, "run_times": {"relaxation_and_ground_state": ["The learned potential PET-MAD, first guess at the structure, which DFT may not use (12 atoms): 11 s on 4 vCPUs (AMD EPYC).", "r²SCAN single point, 4 runs (12 atoms): from 14 s (144 k-points, light settings) to 64 s (48 k-points, spin-polarised) on 4 vCPUs (Intel Xeon), summing to 2.6 min.", "r²SCAN single point (12 atoms, 480 k-points): 7 s on 16 vCPUs (AMD EPYC).", "r²SCAN relaxation (12 atoms, 200 k-points, 5 steps): 21 s on 16 vCPUs (Intel Xeon).", "r²SCAN single point with band energies (12 atoms, 192 k-points, bands at 175 k-points): 36 s on 16 vCPUs (Intel Xeon).", "r²SCAN single point with density of states (12 atoms, 135 k-points, 1,080-point k-mesh for the density of states): 22 s on 16 vCPUs (Intel Xeon).", "r²SCAN+SOC single point with density of states (12 atoms, 135 k-points, 1,080-point k-mesh for the density of states): 2.5 min on 16 vCPUs (Intel Xeon).", "Together these used 74 vCPU-minutes."]}}